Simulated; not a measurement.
{"material": "amorphous SiO₂/largely crystalline HfO₂ with an oxide layer of 75% Al and 25% Ce", "family": "dipole layers between amorphous silica and largely crystalline hafnia", "design": {"dopant": "Al", "codopant": "Ce", "share": 25}, "added_cations_1e14_per_cm2": {"Al": 5.44, "Ce": 1.81}, "method": "Learned potentials made this structure. NEP89 quenched the two films, and PET-MAD relaxed them, and then, with every mass set to 25 u, melted the middle of the stack at 5000 K, held it at 3200 K for 4.5 ps, cooled it to 1400 K in 9 ps and then to 100 K, and relaxed it. r²SCAN at 500 eV (PAW, Γ point, dipole correction) then relaxed it for up to 12 steps, towards 0.12 eV/Å. Atoms tagged 0 stayed where the potentials put them, and those tagged 2 moved as one body. The undoped stacks' and crystalline oxides' values were calculated beforehand in the DFT code, with the same PAW files. A threshold shift is the vacuum step of a blank, which is the same stack with a layer of HfO₂, less this stack's.", "check_against_measurements": "This method missed its check: for six elements, differences between mean shifts were 0.32 V off, where 0.25 was allowed and predicting no change gives 0.44. That supports a large change's direction, and not its size. The other quantities are unchecked. Measured with Al alone, in other stacks: +40 mV for each 10¹⁴/cm² (Suarez-Segovia et al., IEEE Electron Device Letters), and +0.12 V for 0.56 nm of its oxide (Zheng et al., IEEE Transactions on Electron Devices, 2022). No measured shift was compared for Ce.", "limits": "There is no silicon channel, gate metal or fixed charge, and the layer was put at the interface by hand. The potentials have no explicit long-range electrostatics. PET-MAD's energies favour large dipoles more than r²SCAN's do, so it probably exaggerates differences between layers. The slab's free faces can set its gap. The melt's height is fixed by an assumed volume for each oxide, which the added thickness mostly repeats.", "note": "This is one small glass. Its step scatters from glass to glass by 0.6 to 1.2 V, depending on the layer, so only the mean of many is a prediction. A state's shares are as the DFT code divides it among the atoms, and another division would give other shares.", "zero_of_the_shifts": "The blank only adds HfO₂ to HfO₂, which should shift nothing, yet its vacuum step lies 0.26 ± 0.05 V from that of the stack with no layer, for an unknown cause. So the zero of these shifts is unsure by about that much, and those from the blank were mostly more negative than the measured ones. This layer's mean shift is negative from the blank and positive from the stack with no layer, so the calculation doesn't show which way it moves a threshold.", "threshold_shift_of_all_cells_V": {"mean": -0.021, "standard_error": 0.073, "cells": 122, "mean_from_the_stack_with_no_layer": 0.248}, "r2SCAN": {"vacuum_step_hafnia_less_silica_eV": -0.373, "slab_gap_eV": 0.888, "highest_filled_state_shares": {"O": 0.96, "Si": 0.0, "Hf": 0.04, "Ce": 0.0, "Al": 0.0}, "lowest_empty_state_shares": {"O": 0.04, "Si": 0.0, "Hf": 0.0, "Ce": 0.96, "Al": 0.0}, "threshold_shift_V": -1.533, "largest_force_left_eV_per_angstrom": 0.084, "dopants": {"Al": {"effective_coordination_number": 4.13, "oxygen_bond_angstrom": 1.779, "share_of_its_oxygens_on_Si": 0.47, "share_of_its_oxygens_on_Hf": 0.42}, "Ce": {"effective_coordination_number": 5.1, "oxygen_bond_angstrom": 2.267, "share_of_its_oxygens_on_Si": 0.1, "share_of_its_oxygens_on_Hf": 0.6}}, "Si_O_Si_bridges": 43, "oxygens_on_one_Si": 10, "O_O_bonds": 0}, "structure_from_the_learned_potentials": {"cell_angstrom": [10.5, 10.5, 29.0], "elements": "O O O O O Si O Si O O O O Si O Si O Si O Si O O O O Si O Si Si Si O Si O O O Si O Si Si O Si Si O O Si O O Si O Si O O O O O O O Si Si O O O O Si O O O O O O Si O O Si O Hf O O O O Hf Hf O O Hf O O Hf O O Hf O Hf O O O O O Hf O Hf O O O O O O O Hf O O O Hf Hf Hf O O Hf O Hf Hf O O O Hf Hf Hf O O O O O O Hf Hf Hf O O Hf O O O O O O Hf O O Ce Al O O Al O O Al O O O Al Al Ce O O Al O O", "tags": "000101110101011001100000000101101110000000101101110011000101111110111101122221211211221121212222121122221221211221121212221111222112111211111212111111111111111111111", "positions_angstrom": [[1.98, 3.914, 8.007], [7.871, 2.614, 8.125], [5.545, 5.747, 6.629], [4.408, 7.59, 9.814], [4.013, 0.08, 6.048], [1.078, 1.39, 12.209], [3.401, 3.87, 10.706], [1.96, 4.26, 11.294], [9.98, 6.447, 5.247], [7.016, 2.912, 12.289], [4.756, 4.007, 8.396], [6.173, 0.425, 11.965], [0.583, 4.335, 8.736], [6.591, 8.981, 10.386], [3.601, 8.342, 11.009], [0.914, 9.46, 8.986], [7.845, 2.907, 6.51], [1.201, 3.061, 12.122], [2.013, 0.009, 9.577], [8.814, 4.104, 5.988], [8.344, 1.584, 5.674], [6.611, 7.559, 8.306], [1.002, 4.284, 5.593], [5.262, 9.753, 6.665], [1.362, 9.98, 6.472], [8.335, 0.04, 6.196], [10.143, 5.045, 6.087], [6.723, 1.695, 11.192], [5.351, 8.254, 6.041], [7.259, 4.394, 11.514], [1.389, 4.988, 19.162], [2.798, 0.661, 8.3], [8.781, 6.34, 14.974], [6.16, 9.287, 11.916], [2.312, 1.077, 13.25], [9.176, 7.733, 5.885], [5.084, 4.227, 6.827], [10.095, 8.07, 7.182], [2.203, 3.553, 6.419], [0.196, 9.522, 7.537], [6.27, 3.27, 6.259], [4.989, 9.603, 8.252], [2.069, 1.47, 14.823], [9.394, 0.018, 7.452], [8.149, 1.532, 10.385], [4.869, 3.746, 9.984], [2.123, 1.965, 6.114], [2.118, 6.88, 13.023], [7.027, 8.682, 13.087], [5.862, 4.785, 10.769], [6.756, 10.362, 6.536], [8.835, 9.25, 5.268], [2.395, 7.438, 11.527], [4.65, 8.739, 12.157], [10.26, 2.956, 8.909], [2.582, 0.539, 6.701], [6.294, 7.138, 6.758], [3.089, 9.748, 10.457], [7.734, 7.048, 6.078], [3.404, 7.009, 13.958], [8.363, 4.107, 10.338], [8.497, 5.023, 14.003], [7.734, 5.461, 12.6], [1.984, 5.216, 12.651], [1.302, 1.002, 10.649], [10.331, 5.324, 7.69], [5.534, 2.275, 10.226], [1.001, 4.925, 10.184], [8.721, 2.767, 9.466], [1.893, 3.08, 14.967], [3.7, 4.014, 6.01], [5.644, 8.454, 9.2], [0.749, 7.438, 13.603], [1.848, 7.375, 22.226], [5.345, 0.692, 23.753], [0.097, 1.006, 21.927], [5.344, 3.499, 23.691], [5.228, 7.559, 20.145], [8.848, 2.125, 22.22], [6.433, 0.647, 19.028], [1.931, 8.408, 16.046], [1.845, 0.692, 23.748], [3.568, 1.647, 19.179], [8.171, 7.15, 17.665], [5.349, 8.752, 23.699], [5.349, 7.376, 22.23], [1.207, 5.447, 15.214], [4.273, 8.229, 17.75], [3.598, 10.041, 23.325], [7.589, 0.562, 17.294], [0.099, 10.043, 23.323], [0.029, 8.492, 17.935], [3.597, 1.007, 21.933], [8.848, 5.94, 23.75], [5.343, 5.939, 23.753], [7.102, 8.784, 21.748], [1.229, 10.021, 17.087], [0.097, 6.259, 21.931], [9.01, 2.073, 17.363], [5.543, 2.326, 19.989], [1.846, 5.939, 23.746], [3.597, 6.259, 21.93], [1.844, 3.5, 23.686], [7.097, 6.26, 21.938], [5.026, 1.08, 17.685], [3.591, 3.529, 21.736], [0.095, 4.788, 23.315], [3.533, 5.504, 16.718], [0.097, 8.78, 21.745], [9.191, 4.868, 19.565], [0.242, 3.457, 19.658], [3.594, 4.789, 23.317], [5.346, 2.125, 22.224], [4.779, 10.377, 19.844], [9.843, 4.293, 13.583], [7.099, 10.042, 23.329], [7.265, 3.112, 17.835], [1.846, 2.124, 22.217], [8.635, 9.285, 17.382], [1.851, 8.75, 23.694], [8.846, 3.501, 23.689], [0.092, 3.53, 21.732], [1.76, 4.573, 17.054], [7.091, 7.275, 19.424], [0.182, 6.777, 19.183], [7.759, 0.548, 14.22], [7.096, 3.533, 21.738], [7.098, 1.01, 21.939], [8.849, 8.752, 23.702], [7.481, 4.059, 14.793], [1.81, 2.187, 20.072], [7.096, 4.79, 23.322], [7.432, 3.914, 19.683], [3.623, 8.717, 19.587], [7.249, 9.258, 18.957], [8.852, 0.693, 23.75], [0.283, 7.324, 15.561], [3.357, 3.182, 17.851], [8.826, 2.257, 19.84], [6.341, 5.381, 18.906], [10.033, 0.396, 17.801], [3.606, 8.783, 21.743], [1.88, 7.608, 19.978], [8.849, 7.378, 22.231], [5.707, 2.256, 15.337], [0.749, 0.712, 15.384], [5.296, 4.208, 16.936], [6.826, 9.599, 14.546], [5.182, 9.863, 15.103], [8.939, 7.366, 20.157], [1.015, 4.246, 13.951], [0.381, 6.131, 17.278], [9.044, 2.078, 15.42], [4.852, 0.848, 15.948], [5.963, 6.095, 16.006], [3.097, 0.868, 15.886], [7.274, 8.601, 15.898], [9.609, 0.482, 14.543], [7.498, 6.878, 16.071], [4.179, 7.66, 15.831], [2.52, 10.386, 18.582], [9.739, 9.287, 15.507], [7.353, 2.289, 14.651], [0.251, 3.131, 17.629], [10.235, 0.909, 12.91]]}, "structure_after_r2SCAN": {"cell_angstrom": [10.5, 10.5, 29.0], "elements": "O O O O O Si O Si O O O O Si O Si O Si O Si O O O O Si O Si Si Si O Si O O O Si O Si Si O Si Si O O Si O O Si O Si O O O O O O O Si Si O O O O Si O O O O O O Si O O Si O Hf O O O O Hf Hf O O Hf O O Hf O O Hf O Hf O O O O O Hf O Hf O O O O O O O Hf O O O Hf Hf Hf O O Hf O Hf Hf O O O Hf Hf Hf O O O O O O Hf Hf Hf O O Hf O O O O O O Hf O O Ce Al O O Al O O Al O O O Al Al Ce O O Al O O", "tags": "000101110101011001100000000101101110000000101101110011000101111110111101122221211211221121212222121122221221211221121212221111222112111211111212111111111111111111111", "positions_angstrom": [[1.98, 3.914, 8.007], [7.871, 2.614, 8.125], [5.545, 5.747, 6.629], [4.498, 7.608, 9.863], [4.013, 0.08, 6.048], [1.202, 1.415, 12.211], [3.453, 3.939, 10.703], [2.007, 4.295, 11.291], [9.98, 6.447, 5.247], [7.075, 3.017, 12.273], [4.756, 4.007, 8.396], [6.246, 0.509, 12.013], [0.583, 4.335, 8.736], [6.633, 9.067, 10.385], [3.69, 8.377, 11.036], [0.914, 9.46, 8.986], [7.845, 2.907, 6.51], [1.295, 3.076, 12.108], [2.031, -0.005, 9.578], [8.814, 4.104, 5.988], [8.344, 1.584, 5.674], [6.611, 7.559, 8.306], [1.002, 4.284, 5.593], [5.262, 9.753, 6.665], [1.362, 9.98, 6.472], [8.335, 0.04, 6.196], [10.143, 5.045, 6.087], [6.769, 1.78, 11.222], [5.351, 8.254, 6.041], [7.32, 4.48, 11.5], [1.684, 5.145, 19.171], [2.798, 0.661, 8.3], [8.951, 6.439, 14.955], [6.235, 9.378, 11.931], [2.466, 1.099, 13.224], [9.176, 7.733, 5.885], [5.084, 4.227, 6.827], [10.095, 8.07, 7.182], [2.203, 3.553, 6.419], [0.196, 9.522, 7.537], [6.27, 3.27, 6.259], [4.989, 9.603, 8.252], [2.259, 1.528, 14.795], [9.394, 0.018, 7.452], [8.18, 1.581, 10.404], [4.916, 3.804, 9.99], [2.123, 1.965, 6.114], [2.285, 6.884, 13.053], [7.134, 8.782, 13.09], [5.915, 4.862, 10.749], [6.756, 10.362, 6.536], [8.835, 9.25, 5.268], [2.519, 7.444, 11.557], [4.725, 8.837, 12.176], [10.26, 2.956, 8.909], [2.582, 0.539, 6.701], [6.294, 7.138, 6.758], [3.124, 9.737, 10.436], [7.734, 7.048, 6.078], [3.592, 6.969, 13.963], [8.392, 4.168, 10.296], [8.638, 5.126, 13.98], [7.841, 5.54, 12.58], [2.061, 5.246, 12.651], [1.362, 1.005, 10.652], [10.331, 5.324, 7.69], [5.573, 2.335, 10.251], [1.021, 4.93, 10.181], [8.726, 2.8, 9.462], [2.072, 3.133, 14.907], [3.7, 4.014, 6.01], [5.693, 8.49, 9.213], [0.947, 7.513, 13.639], [2.166, 7.559, 22.239], [5.664, 0.876, 23.767], [0.416, 1.189, 21.94], [5.663, 3.683, 23.705], [5.533, 7.714, 20.151], [9.167, 2.309, 22.234], [6.691, 0.758, 19.035], [2.15, 8.512, 16.044], [2.164, 0.876, 23.762], [3.851, 1.772, 19.223], [8.444, 7.274, 17.665], [5.668, 8.936, 23.713], [5.667, 7.56, 22.244], [1.363, 5.508, 15.236], [4.506, 8.364, 17.737], [3.917, 10.225, 23.338], [7.865, 0.71, 17.337], [0.418, 10.227, 23.336], [0.291, 8.636, 17.968], [3.916, 1.19, 21.947], [9.167, 6.124, 23.764], [5.662, 6.122, 23.767], [7.42, 8.968, 21.762], [1.508, 10.133, 17.121], [0.416, 6.442, 21.945], [9.304, 2.213, 17.414], [5.867, 2.483, 19.974], [2.165, 6.123, 23.76], [3.916, 6.443, 21.944], [2.162, 3.683, 23.7], [7.416, 6.444, 21.952], [5.268, 1.169, 17.704], [3.91, 3.713, 21.75], [0.414, 4.972, 23.329], [3.782, 5.615, 16.685], [0.416, 8.963, 21.759], [9.468, 5.033, 19.597], [0.536, 3.63, 19.687], [3.912, 4.973, 23.331], [5.665, 2.309, 22.238], [5.046, 10.529, 19.882], [9.984, 4.399, 13.554], [7.417, 10.226, 23.343], [7.567, 3.296, 17.799], [2.165, 2.308, 22.231], [8.892, 9.418, 17.4], [2.169, 8.934, 23.708], [9.165, 3.685, 23.703], [0.411, 3.714, 21.746], [1.993, 4.723, 17.078], [7.395, 7.403, 19.45], [0.475, 6.946, 19.22], [7.949, 0.654, 14.287], [7.414, 3.717, 21.752], [7.416, 1.194, 21.953], [9.168, 8.935, 23.716], [7.652, 4.15, 14.792], [2.114, 2.37, 20.086], [7.414, 4.974, 23.336], [7.717, 4.047, 19.681], [3.923, 8.849, 19.601], [7.498, 9.372, 18.958], [9.171, 0.877, 23.764], [0.476, 7.434, 15.574], [3.68, 3.318, 17.854], [9.14, 2.424, 19.803], [6.614, 5.507, 18.915], [10.3, 0.514, 17.788], [3.925, 8.967, 21.757], [2.185, 7.766, 19.984], [9.167, 7.562, 22.244], [5.918, 2.368, 15.41], [0.959, 0.774, 15.396], [5.55, 4.34, 16.975], [7.015, 9.703, 14.556], [5.374, 9.971, 15.116], [9.244, 7.555, 20.166], [1.136, 4.307, 13.98], [0.655, 6.283, 17.308], [9.284, 2.19, 15.462], [5.052, 0.952, 15.979], [6.188, 6.227, 16.041], [3.304, 0.975, 15.875], [7.479, 8.728, 15.922], [9.802, 0.566, 14.589], [7.72, 7.013, 16.091], [4.373, 7.767, 15.808], [2.79, 10.535, 18.608], [9.929, 9.37, 15.513], [7.572, 2.382, 14.765], [0.554, 3.265, 17.649], [10.376, 0.939, 12.943]]}, "run_times": ["melt and quench of 2 cells with the learned potential PET-MAD, 64 runs (165 atoms): 2,062 to 5,563 s each on 4 vCPUs (AMD EPYC, Intel Xeon).", "r²SCAN relaxation, 128 runs (165 atoms): 349 to 7,947 s each on 16 vCPUs (AMD EPYC, Intel Xeon).", "HSE06 single point, 4 runs (165 atoms): 695 to 924 s each on 16 vCPUs (AMD EPYC)."]}